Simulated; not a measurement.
{"formula": "RbBe2P3O10", "space_group": "C2/c", "property": "doping limits", "method": {"name": "r²SCAN supercells of the charged native defects, at one k-point, corrected for their size, and set against HSE06's band edges", "program": "VASP 6.6.1, with our DFT code for the band edges and the permittivity, and pydefect 0.10.1 for the correction", "known_error": "Where two crystals' limits differed by 0.75 eV or more, the one with the lower value had reached the higher measured carrier density in 26 of 26 p-type pairs, mostly against three oxides, and 36 of 47 n-type ones, and in wide gaps the limits can be too hopeful by 0.7 eV or more."}, "notes": ["A limit is the Fermi level at which the first of these native defects costs nothing, and says nothing of whether a dopant dissolves or is shallow.", "The remaining notes are on the crystal's structure and ground state.", "The gap in r²SCAN is typically 20 to 30% too narrow, by our tests."], "caution": "Some of these results are doubtful; see the notes after them.", "values": {"host_band_gap_eV": 7.6, "p_type_limit_above_valence_band_eV": 0.5, "n_type_limit_below_conduction_band_eV": null, "growth_for_these_limits": "the best for each doping", "are_only_lower_bounds": true}, "structure": {"cell": {"a": 12.213, "b": 8.715, "c": 8.956, "beta": 117.4}, "sites": [["Rb", "4e", 0, 0.2001, 0.25], ["Be", "8f", 0.2438, 0.0438, 0.0623], ["P", "4e", 0, 0.6188, 0.25], ["P", "8f", 0.1828, 0.1849, 0.7467], ["O", "8f", 0.0486, 0.2709, 0.6523], ["O", "8f", 0.106, 0.4727, 0.8763], ["O", "8f", 0.1707, 0.0675, 0.8625], ["O", "8f", 0.1955, 0.115, 0.6018], ["O", "8f", 0.2246, 0.1893, 0.1629]], "relaxed_in": "r²SCAN", "starting_structure": "a measured one from the Crystallography Open Database"}, "ground_state": {"method": "r²SCAN", "program": "our DFT code", "energy_above_hull_meV_per_atom": 0, "magnetic_order": "none"}, "notes_on_the_results": {"notes": ["The limits are from vacancies of Rb, Be, P and O; the vacancy of a whole P₃O₁₀ ion; interstitial Rb, Be, P and O; the antisites O on Rb, O on Be, O on P, Rb on O, Be on O, P on O, P on Be and Be on P. Of the sites of O, only three were calculated. Net charges are in brackets, with any spin. With its electrons paired, each is taken at its usual charges, or, if it has none, at growing charges of both signs, up to one that is too great for it, and beyond 4 only as far as its ions' full charges lead. Unpaired electrons are tried where one of those states has a level for them. A listed state needn't be the defect's stable one anywhere in the gap, and at a high charge may include carriers that the host traps beside it. No molecular ion was calculated as an interstitial. The supercell has 128 atoms, and its images lie 12.2 Å apart. There, at one mean-value k-point, away from Γ, VASP relaxed 156 defect structures with PBEsol, and then, with r²SCAN, each defect's best at each charge that it held. A relaxation stops, often at its first step in the second functional, once it is predicted to gain under 4 meV more in the first or 8 meV in the second, and that gain is counted. One that runs out of steps may have up to 50 meV left. The size correction (after Kumagai and Oba) uses a static permittivity of 4.7 to 6.1 by axis.", "Aligned by the mean electrostatic potential, HSE06's valence-band top lies 0.87 eV below r²SCAN's, and its conduction-band bottom 0.31 eV above r²SCAN's, whose gap is 6.42 eV with the supercell's settings. The chemical potentials are bounded by the crystal's competing phases, calculated in our DFT code with r²SCAN at 0 K, and by O₂ at 1000 K and 1 bar, with free energies from CODATA and the NIST-JANAF tables. Any lower form of its own formula is ignored.", "p-type limit: 0.50 eV, counted from the valence-band top into the gap. With the Fermi level there, interstitial Be (2+) and P on Be (3+) cost nothing. This is in the growth that favours p-type doping most, with chemical potentials, counted from the elements at 0 K, of −3.56 eV for Rb, −5.37 eV for Be, −5.55 eV for P and −1.10 eV for O, in equilibrium with O₂ gas at 1000 K and 1 bar and solid RbBePO₄ from the Materials Project.", "In that growth, with the Fermi level at the valence-band top, the formation energies, in the order in which the donors would pin it, are −1.01 eV for interstitial Be (2+), −1.51 eV for P on Be (3+), −0.71 eV for the O vacancy (2+), −0.83 eV for Rb on O (3+), −0.17 eV for interstitial Rb (+), 0.69 eV for the P₃O₁₀ vacancy (5+), 1.07 eV for P on Be (2+, spin 1/2), 1.35 eV for Rb on O (2+, spin 1/2), 2.73 eV for interstitial P (3+), 3.67 eV for the P₃O₁₀ vacancy (4+, spin 1/2), 2.18 eV for Be on O (2+), 7.42 eV for P on O (5+), 7.12 eV for P on O (4+, spin 1/2), 3.65 eV for interstitial P (2+, spin 1/2), 5.56 eV for P on O (3+), 2.72 eV for Rb on O (+), 2.95 eV for the O vacancy (+, spin 1/2), 6.09 eV for P on O (2+, spin 1/2), 3.95 eV for interstitial Be (+, spin 1/2), 4.63 eV for O on Rb (+), 6.83 eV for Be on O (+, spin 1/2) and 7.49 eV for P on O (+). Where a defect costs more at a greater charge, by these energies it never takes that charge with the Fermi level in the gap. For Be on O (4+) there is only a rough estimate from PBEsol, by which it would pin the Fermi level later. Interstitial Be (2+) has 3 O at 1.50 to 1.62 Å, and one O atom has moved 1.0 Å towards it.", "n-type limit: not settled, since a calculation gave no energy for the P vacancy (5−) and interstitial O (2−), which might pin first. The structures that did settle put it at 2.12 eV or more, counted from the conduction-band bottom into the gap. With the Fermi level at that value, the Rb vacancy (−) costs nothing. This is with chemical potentials, counted from the elements at 0 K, of −2.38 eV for Rb, −3.36 eV for Be, 0.00 eV for P and −3.28 eV for O, in equilibrium with elemental P, solid RbBePO₄ from the Materials Project and solid RbPO₃ from the Materials Project.", "In that growth, with the Fermi level at the conduction-band bottom, the formation energies, in the order in which the acceptors would pin it, are −2.12 eV for the Rb vacancy (−), −3.39 eV for the Be vacancy (2−), −1.29 eV for P on O (−), −3.50 eV for O on Rb (3−), −1.96 eV for Be on P (3−), −0.72 eV for O on Rb (2−, spin 1/2), 0.35 eV for Be on P (2−, spin 1/2), 1.08 eV for Be on O (2−), 1.70 eV for Be on O (3−, spin 1/2), 2.36 eV for O on Be (2−), 1.29 eV for the Be vacancy (−, spin 1/2), 5.83 eV for Be on O (4−), 5.31 eV for O on P (3−), 2.70 eV for Rb on O (−), 7.15 eV for O on P (2−, spin 1/2), 3.67 eV for O on Rb (−), 3.89 eV for Be on O (−, spin 1/2), 5.59 eV for O on Be (−, spin 1/2) and 11.17 eV for O on P (−). Where a defect costs more at a greater charge, by these energies it never takes that charge with the Fermi level in the gap. For O on Be (4−), Rb on O (3−) and a lower form of Be on O (4−) there is only a rough estimate from PBEsol, by which each would pin the Fermi level later. Around the Rb vacancy (−), its 10 nearest O (at first 2.98 to 3.43 Å away) move about 0.05 Å outwards.", "HSE06 often falls short in a gap this wide. DD-RSH-CAM, a hybrid whose exact exchange follows the crystal's screening in r²SCAN, puts the band edges 10.8 eV apart, by our DFT code and without spin–orbit coupling. In oxides that is often 0.5 eV or more too wide. With its edges in place of HSE06's, the same defects would give a p-type limit of 2.75 eV. That can't be trusted across so large a difference, but the limits from HSE06 are probably too hopeful.", "Interstitial P (5+), O on P (3+), O on P (2+), P on O (7+) and P on O (6+) are left out, since each doesn't hold that charge here, and takes electrons from the valence band or from distant atoms. O on P (5−), O on P (4−), P on O (3−) and P on O (2−) are left out, since each doesn't hold that charge here, and gives electrons to the conduction band or to distant atoms. Interstitial P (4+), O on Rb (3+), O on Be (2+), O on Be (4+), O on P (+) and O on Be (3−) are left out, since each gave no energy, so a limit may in truth lie deeper in the gap. Whether a defect holds a charge was tested only in PBEsol or r²SCAN, so a state that is left out might be held with the Fermi level between r²SCAN's band edge and HSE06's. The p-type limit lies beyond r²SCAN's own band edge, so such a state could pin the Fermi level sooner. One of the runs for each of O on Rb (+), O on P (3+), Rb on O (3+), Be on O (2+), Be on O (4+), P on O (3+), P on O (5+), P on O (7+), O on Rb (3−), O on Be (2−), O on Be (4−), O on P (−), O on P (3−), O on P (5−) and Be on O (4−) gave no usable energy, so a cheaper form may have been missed.", "A self-trapped hole in the perfect crystal, which isn't counted here, costs nothing with the Fermi level 0.96 eV above the valence-band top, so by this method it pins the Fermi level there first."]}, "run_times": {"this_property": ["Our DFT code, r²SCAN single point (32 atoms, 3×3×3 k-mesh): 12 s on 4 vCPUs (AMD EPYC).", "Our DFT code, HSE06 single point with band energies (32 atoms, 16 k-points, bands at 1 k-point): 68 s on 16 vCPUs (AMD EPYC).", "Our DFT code, r²SCAN single point with band energies (32 atoms, 48 k-points, bands at 4 k-points): 10 s on 16 vCPUs (AMD EPYC).", "Our DFT code, r²SCAN DFPT Γ-point phonons, permittivity and Born charges with their ground state (32 atoms, 3×3×3 k-mesh, further k-points of its own for the field's response): 52 s on 16 vCPUs (AMD EPYC).", "pydefect, finite-size charge corrections, 153 runs: 2 to 6 s each on 4 vCPUs, summing to 7.0 min.", "Our DFT code, r²SCAN DFPT permittivity and Born charges with their ground state (32 atoms, 3×3×3 k-mesh, further k-points of its own for the field's response): 19 s on 16 vCPUs (AMD EPYC).", "Our DFT code, RPA@r²SCAN dielectric matrix at one q-point with its ground state (32 atoms, 1 k-point, 1,765 empty bands, 150 eV screening cutoff): 73 s on 16 vCPUs (Intel Xeon).", "Our DFT code, DD-RSH-CAM single point (32 atoms, 16 k-points): 2.8 min on 16 vCPUs (Intel Xeon).", "Our DFT code, DD-RSH-CAM's screened stand-in single point with band energies (32 atoms, 16 k-points, bands at 1 k-point): 67 s on 16 vCPUs (AMD EPYC).", "Its runs, timed or not, include those on the perfect crystal, and any on an element, but not those behind its hull of competing phases."]}}